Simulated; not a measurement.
{"formula": "IrP2", "space_group": "P2_1/c", "property": "point defect", "of": {"defect": "Se on P's site", "site": ["P", "4e", 0.3422, 0.6183, 0.1298]}, "method": {"name": "r²SCAN supercell at one k-point, searched from several starting structures in PBEsol, corrected for its size, and set against HSE06's band edges", "program": "VASP 6.6.1, with our DFT code for the band edges and the permittivity, and pydefect 0.10.1 for the correction"}, "notes": ["Charges from +1 to −1 were calculated, in a supercell of 72 atoms whose images lie 11.0 Å apart. There, at one mean-value k-point, away from Γ, VASP relaxed twelve defect structures with PBEsol, and then, with r²SCAN, the best at each charge that the defect held. A relaxation stops, often at its first step in the second functional, once it is predicted to gain under 4 meV more in the first or 8 meV in the second, and that gain is counted. One that runs out of steps may have up to 50 meV left. The size correction (after Kumagai and Oba) uses a static permittivity of 20 to 22 by axis. Of two sites it is on the one that is lowest at a charge of +1, by 0.34 eV in PBEsol. Its other charges were started only there, and on another site its levels may differ.", "Only the nearest neighbours are listed, so longer bonds may be left out."], "caution": "Some of these results are doubtful; see the notes after them.", "structure": {"cell": {"a": 5.771, "b": 5.806, "c": 5.87, "beta": 111.32}, "sites": [["Ir", "4e", 0.2278, 0.0011, 0.2085], ["P", "4e", 0.1654, 0.1235, 0.8119], ["P", "4e", 0.3422, 0.6183, 0.1298]], "relaxed_in": "r²SCAN", "starting_structure": "a calculated one from the Materials Project"}, "values": {"host_band_gap_eV": 1.17, "stable_charges": [1, 0], "further_charges_may_be_stable": true, "transition_levels": [{"charges": "+1/0", "above_valence_band_eV": 1.14, "below_conduction_band_eV": 0.03, "kind": "shallow donor"}], "formation_energy_with_fermi_level_at_valence_band_top_eV": {"+1": -0.11, "0": 1.02}, "formation_energy_with_fermi_level_in_mid_gap_eV": 0.47, "growth_for_these_energies": {"favours_the_defect": "most", "chemical_potentials_from_elements_at_0_K_eV": {"Se": -0.29, "P": -0.5}, "in_equilibrium_with": ["solid IrPSe from our own calculations"]}}, "ground_state": {"method": "r²SCAN", "program": "our DFT code", "energy_above_hull_meV_per_atom": 0, "magnetic_order": "none"}, "notes_on_the_results": {"notes": ["Aligned by the mean electrostatic potential, HSE06's valence-band top lies 0.28 eV below r²SCAN's, and its conduction-band bottom 0.14 eV above r²SCAN's, whose gap is 0.75 eV with the supercell's settings. These values leave out spin–orbit coupling, which hardly changes the ground state's gap. Unless it is said below, a deep level stays put while those edges move, so its depth changes by that edge's shift.", "The level (+1/0) is shallow: no deeper state of its electron was found by a search that began in PBEsol, and a hydrogen-like model with a calculated band mass of 0.83 free-electron masses binds it by roughly 0.028 eV.", "At a charge of +1, it has 1 P at 2.32 Å and 3 Ir at 2.47 Å, where P had 1 P at 2.22 Å and 3 Ir at 2.41 Å.", "This method can miss carriers that trap themselves on low-spin Co in its oxides, so it may miss one on Ir here, and a shallow level may in truth be deep. At a charge of −1 the extra electrons spread widely from each of the search's usual starting structures that settled in PBEsol, whose conduction band lies too low. So four distorted starting structures were relaxed again at a k-point where that band lies 0.10 eV higher. None gave a settled structure with those electrons localised in the gap. A DX centre isn't ruled out.", "With the Fermi level at the valence-band top, the formation energy is 2.78 eV at a charge of −1. By these runs that charge is never stable, and in a larger cell the defect may not keep it.", "With the Fermi level less than 0.11 eV above the valence-band top its energy is below zero, so it would form until it had pushed the Fermi level back.", "The remaining notes are on the crystal's structure and ground state.", "At its size, the gap in r²SCAN is typically 20 to 40% too narrow, by our tests, and can be under half the real one."], "on_the_method": {"known_error": "Twenty donors' levels were 0.15 eV from measured ones on average, but the seven deeper than 0.1 eV were 0.4 off and the worst 1.4; formation energies were 0.5 eV off for Schottky and Frenkel pairs, nearly all in halides, and a like calculation of neutral oxygen vacancies was 0.8 eV off."}}, "run_times": {"this_property": ["Our DFT code, r²SCAN single point (12 atoms, 48 k-points): 7 s on 4 vCPUs (AMD EPYC).", "Our DFT code, HSE06 single point with band energies (12 atoms, 80 k-points, bands at 5 k-points): 1.7 min on 16 vCPUs (AMD EPYC).", "Our DFT code, r²SCAN single point with band energies (12 atoms, 96 k-points, bands at 4 k-points): 13 s on 4 vCPUs (AMD EPYC).", "Our DFT code, r²SCAN DFPT Γ-point phonons, permittivity and Born charges with their ground state (12 atoms, 80 k-points, further k-points of its own for the field's response): 34 s on 16 vCPUs (AMD EPYC).", "pydefect, finite-size charge corrections, 11 runs: 1 to 2 s each on 4 vCPUs (AMD EPYC), summing to 21 s.", "Its runs, timed or not, include those on the perfect crystal, and any on an element, but not those behind its hull of competing phases."]}}